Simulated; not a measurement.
{"formula": "Sc2MgZr", "space_group": "P4/mmm", "property": "surface energy and work function", "of": {"face": "(1 0 1)", "terminations": ["Sc, with Mg at 0.76 Å beneath it as cut", "Zr, with Sc at 0.78 Å beneath it as cut"]}, "method": {"name": "r²SCAN on a slab", "program": "dft", "known_error": "In our r²SCAN tests, work functions were 0.2 eV too low on average and up to 0.7 (37 faces of 16 crystals), and five elements' mean surface energies within 21% of measurement; compounds' are untested."}, "notes": ["The surface stress is rough: in our test on one face of a metal, it went from 0.8 to 1.9 N/m with the mesh and the thickness.", "The slab's two sides differ, so its energy and stress are their means, and any pair of numbers is in the order of the terminations.", "The slab is bare and stoichiometric. A learned potential (PET-OMat) chose its cut and starting positions, from which r²SCAN relaxed it, with its middle held. A reconstruction may have been missed, and no other thickness was tried."], "values": {"mean_surface_energy_J_per_m2": 1.38, "work_function_eV": [3.26, 3.48], "mean_tensile_surface_stress_averaged_over_directions_N_per_m": 1.1, "outer_atoms_move_out_from_slab_middle_A": [{"Sc": -0.23}, {"Zr": -0.28}]}, "structure": {"cell": {"a": 3.281, "c": 8.844}, "sites": [["Sc", "2g", 0, 0, 0.2538], ["Mg", "1c", 0.5, 0.5, 0], ["Zr", "1d", 0.5, 0.5, 0.5]], "relaxed_in": "r²SCAN", "starting_structure": "a calculated one from the Open Quantum Materials Database", "slab": {"atoms": 20, "thickness_A": 15.4, "surface_cell": {"a": 3.28, "b": 9.43, "gamma": 90.0}}}, "ground_state": {"method": "r²SCAN", "program": "dft", "energy_above_hull_meV_per_atom": 0, "magnetic_order": "none"}, "notes_on_the_results": {"notes": ["The cut breaks 12.9 Sc–Mg (3.23 Å), 12.9 Sc–Zr (3.18 Å), 6.5 Sc–Sc (3.28 Å), 3.2 Mg–Mg (3.28 Å) and 3.2 Zr–Zr (3.28 Å) bonds per nm², for the two new faces together.", "Another cut of this face gives 1.35 J/m²."]}, "run_times": {"this_property": ["The learned potential PET-OMat, first guess at the structure, which DFT may not use (4 atoms): 10 s on 4 vCPUs (AMD EPYC).", "The learned potential PET-OMat, screening and relaxations of candidate slabs, 3 runs (at most 112 atoms): from 35 s (1 face) to 3.1 min (14 faces) on 16 vCPUs (AMD EPYC), summing to 4.2 min.", "r²SCAN relaxation in a fixed cell (8 atoms, 121 k-points, cell with vacuum, 4 steps): 25 s on 4 vCPUs (Intel Xeon).", "r²SCAN relaxation in a fixed cell, 4 runs (cell with vacuum): from 82 s (20 atoms, 44 k-points, 6 steps) to 1.8 min (40 atoms, 22 k-points, 7 steps) on 16 vCPUs (Intel Xeon), summing to 6.4 min.", "r²SCAN single point, 5 runs: from 14 s (4 atoms, 2,312 k-points) to 39 s (8 atoms, 1,122 k-points) on 4 vCPUs (Intel Xeon), summing to 2.4 min.", "r²SCAN single point, 5 runs: from 22 s (20 atoms, 119 k-points, cell with vacuum) to 1.7 min (40 atoms, 51 k-points, cell with vacuum) on 16 vCPUs, summing to 4.8 min.", "Together these used 4.3 vCPU-hours.", "These runs were for 5 cuts of its faces together."]}}